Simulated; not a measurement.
{"formula": "Y6AuSe3S2", "space_group": "C2/m", "property": "Bader charges", "method": {"name": "r²SCAN, with Bader's analysis of the density", "program": "our DFT code", "known_error": "In our tests on over 100 crystals, our DFT code's and VASP's mean charges of an element differed by 0.01 e in the median, and by about 0.3 e at most, in perchlorates, where our DFT code's match a calculation with all the electrons."}, "notes": ["A Bader charge is not an oxidation state: in a salt it's usually smaller, and in an alloy it also counts how the atoms share the space.", "Our own script averages the atoms' charges, and gives any maximum of the density on a bond between two like atoms of a non-metal or metalloid to those atoms.", "Electrons between the atoms, as in an electride, count as an atom's unless the density has a maximum there.", "The values leave out spin–orbit coupling."], "values": {"mean_charges_e": {"Y": 1.76, "Au": -2.47, "Se": -1.57, "S": -1.67}, "mean_basin_volumes_Å3": {"Y": 15.7, "Au": 36.4, "Se": 31.8, "S": 28.0}}, "structure": {"cell": {"a": 7.005, "b": 12.115, "c": 7.043, "beta": 109.28}, "sites": [["Y", "4i", 0.2566, 0, 0.7625], ["Y", "8j", 0.2464, 0.1679, 0.2372], ["Au", "2a", 0, 0, 0], ["Se", "2d", 0, 0.5, 0.5], ["Se", "4h", 0, 0.1684, 0.5], ["S", "4g", 0, 0.3341, 0]], "relaxed_in": "r²SCAN", "starting_structure": "a calculated one from the Alexandria database"}, "ground_state": {"method": "r²SCAN", "program": "our DFT code", "energy_above_hull_meV_per_atom": 0, "magnetic_order": "none"}, "run_times": {"this_property": ["Our DFT code, r²SCAN single point with Bader charges (12 atoms, 288 k-points): 22 s on 16 vCPUs (AMD EPYC)."]}}